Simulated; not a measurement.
{"formula": "RbCu2MoBr8", "space_group": "P-1", "property": "relaxed structure and formation energy", "method": {"name": "r²SCAN+U+rVV10 (U = 2.7 eV on Mo)", "program": "dft", "known_error": "On oxides and halides with a U in our tests, it missed measured formation enthalpies by 0.03 eV per atom and volumes by 2% on average. Its competing phases and elements may have used any of our builds. Put on one zero, their energies agreed within 0.13 meV per atom in nine of ten, but about one magnetic run in fifty ended in another state."}, "notes": ["A learned potential took the relaxation's first steps, and DFT finished it. No distortion of lower symmetry was looked for, except any that an order of spins or orbitals brings, so the crystal may be unstable against one.", "The hull is built from a list of measured and predicted phases of these elements, in the same method. Most of those were relaxed by a learned potential and then loosely by DFT, which in a few left the potential's cell as it was.", "The energies of the metals with a U, and of O₂, F₂ and Cl₂, each have a shift that is fitted to measured formation enthalpies.", "A label such as Br1 counts that element's sites, in the structure's order.", "The formation energy is relative to bcc Rb, fcc Cu, Mo's fitted energy and solid Br₂.", "Our list of phases has no other structure of this formula, so none was compared.", "r²SCAN binds monovalent Cu in halides too weakly against divalent Cu and the metal, by 0.3 to 0.5 eV for each Cu atom in our tests against measurement. So it makes the real CuCl, CuBr and CuI unstable, and halides with less Cu too stable.", "Its gap is called direct or indirect in the zone of the magnetic cell, which is twice as large as the crystal's primitive cell and folds its bands.", "r²SCAN+U+rVV10 can choose the wrong magnetic order, or give one to a crystal that really has none."], "caution": "Some of these results are doubtful; see the notes after them.", "structure": {"cell": {"a": 6.313, "b": 6.797, "c": 8.932, "alpha": 107.2, "beta": 100.41, "gamma": 86.08}, "sites": [["Rb", "1a", 0, 0, 0], ["Cu", "2i", 0.5636, 0.5044, 0.2063], ["Mo", "1g", 0, 0.5, 0.5], ["Br", "2i", 0.1383, 0.5101, 0.2408], ["Br", "2i", 0.2847, 0.7678, 0.6787], ["Br", "2i", 0.2952, 0.2288, 0.5519], ["Br", "2i", 0.5082, 0.7538, 0.0548]], "relaxed_in": "r²SCAN+U+rVV10 (U = 2.7 eV on Mo)", "before_relaxation": {"source": "a calculated one from the Alexandria database", "space_group": "P-1", "cell": {"a": 6.571, "b": 7.36, "c": 8.706, "alpha": 105.2, "beta": 96.94, "gamma": 90.76}, "sites": [["Rb", "1a", 0, 0, 0], ["Cu", "2i", 0.4719, 0.531, 0.1777], ["Mo", "1g", 0, 0.5, 0.5], ["Br", "2i", 0.1033, 0.5002, 0.2231], ["Br", "2i", 0.1755, 0.8195, 0.6172], ["Br", "2i", 0.3296, 0.3404, 0.5645], ["Br", "2i", 0.4859, 0.7616, 0.0203]]}}, "values": {"formation_energy_eV_per_atom": -0.813, "energy_above_hull_meV_per_atom": 45, "band_gap_eV": 0.66, "gap_is_direct": false, "least_direct_gap_eV": 0.68, "density_g_per_cm3": 4.37, "volume_Å3_per_atom": 30.01, "magnetic_order": "antiferromagnetic", "kind_of_order_is_decided_in_this_method": true, "net_moment_μB_per_formula_unit": 0.0, "dimensions_of_bonding": 3, "is_polar": false, "nearest_neighbours_Å": {"Cu–Br": 2.43, "Mo–Br": 2.6, "Rb–Br": 3.54}, "neighbours": {"Rb": "8 Br (2 at 3.54, 4 at 3.57 and 2 at 3.80 Å) [2 more Br at 4.43 Å]", "Cu": "5 Br (4 at 2.43 to 2.46 and 1 at 2.75 Å) [CuBr₅ square pyramid]", "Mo": "6 Br (2 at 2.60, 2 at 2.61 and 2 at 2.64 Å) [MoBr₆ octahedron, angles 84 to 96°]", "Br1": "1 Mo at 2.64 Å, 1 Cu at 2.75 Å (Mo–Br–Cu 125°) and 1 Rb at 3.57 Å", "Br2": "1 Cu at 2.43 Å, 1 Mo at 2.60 Å (Cu–Br–Mo 86°) and 1 Rb at 3.57 Å", "Br3": "1 Cu at 2.44 Å and 1 Mo at 2.61 Å (Cu–Br–Mo 86°)", "Br4": "2 Cu at 2.44 and 2.46 Å (95° apart) and 2 Rb at 3.54 and 3.80 Å"}, "shortest_distances_of_other_pairs_Å": {"Cu–Mo": 3.45, "Cu–Cu": 3.61}, "lowest_mixture_of_other_formulas": [{"formula": "CuBr2", "space_group": "C2/m", "share_of_atoms": 0.5, "formation_energy_eV_per_atom": -0.422, "structure_is_from": "the Materials Project"}, {"formula": "Rb3Mo2Br9", "space_group": "P6_3/mmc", "share_of_atoms": 0.389, "formation_energy_eV_per_atom": -1.406, "structure_is_from": "the Materials Project"}, {"formula": "MoBr3", "space_group": "R-3", "share_of_atoms": 0.111, "formation_energy_eV_per_atom": -0.895, "structure_is_by_analogy": true}], "energy_above_that_mixture_meV_per_atom": 45}, "notes_on_the_results": {"notes": ["The crystal's relaxation moved far from the starting structure.", "Through its 5 Br, Cu shares edges with 1 Cu and 1 Mo, and a corner with 1 Mo. Through its 6 Br, Mo shares edges with 2 Cu, and corners with 2 Cu. That count leaves out Rb.", "Occupations of the d shells' natural orbitals, out of 1 for each spin, with U = 2.7 eV on Mo: Mo, majority 0.99 × 2, 0.98, 0.40 × 2 and minority 0.30 × 2, 0.10, 0.09, 0.08.", "The gap in r²SCAN+U+rVV10 may be too narrow, but a U on Mo or W can also open a gap in a crystal that is really a metal."]}, "run_times": {"relaxation_and_ground_state": ["The learned potential PET-MAD, first guess at the structure, which DFT may not use (12 atoms): 12 s on 4 vCPUs (AMD EPYC).", "r²SCAN+U+rVV10 single point, 28 runs (spin-polarised): from 4 s (12 atoms, 36 k-points, light settings) to 59 s (24 atoms, 72 k-points) on 16 vCPUs, summing to 9.5 min.", "r²SCAN+U+rVV10 single point (12 atoms, 36 k-points, light settings): 27 s on 4 vCPUs (Intel Xeon).", "r²SCAN+U+rVV10 search for the lowest filling of the orbitals (12 atoms, 8 k-points, spin-polarised, light settings): 7.6 min on 4 vCPUs (Intel Xeon).", "r²SCAN+U+rVV10 relaxation, 3 runs (spin-polarised): from 22 s (12 atoms, 60 k-points, 2 steps) to 2.2 min (12 atoms, 48 k-points, 14 steps) on 16 vCPUs (Intel Xeon), summing to 3.4 min.", "r²SCAN+U+rVV10 single point with band energies, 2 runs (24 atoms, 72 k-points, spin-polarised): 55 s (bands at 45 k-points) and 74 s (bands at 110 k-points) on 16 vCPUs (Intel Xeon).", "Together these used 4.6 vCPU-hours."]}}